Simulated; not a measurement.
{"formula": "Rb2YPuO6", "space_group": "Fm-3m", "property": "magnetic ordering temperature, exchange couplings and magnons", "method": {"name": "r²SCAN+U (U = 1 eV on Pu) fit to collinear orders' energies, with a classical Monte Carlo", "program": "The DFT code and UppASD 6.0.2", "known_error": "Our tests had too few crystals with such spins to give its error."}, "notes": ["The couplings are from the energies of collinear orders, with the relaxed crystal held. 10 runs were made, in cells of up to 40 atoms. The k-meshes have 16 to 36 points.", "The Curie–Weiss temperature is much rougher than an ordering temperature, and can have the wrong sign where couplings compete.", "With the same couplings, quantum spins S would have mean-field and Curie–Weiss temperatures (S + 1)/S times as large as these classical ones.", "With a U the couplings and magnons may still be too strong. Classical spins order too low, which can hide that in the temperature.", "The remaining notes are on the crystal's structure and ground state.", "With spin–orbit coupling a gap in r²SCAN+U is usually too narrow, so it needn't be nearer the real one than the gap without.", "r²SCAN+U can choose the wrong magnetic order, or give one to a crystal that really has none."], "caution": "Some of these results are doubtful; see the notes after them.", "structure": {"cell": {"a": 8.567}, "sites": [["Rb", "8c", 0.25, 0.25, 0.25], ["Y", "4a", 0, 0, 0], ["Pu", "4b", 0.5, 0.5, 0.5], ["O", "24e", 0.2652, 0, 0]], "relaxed_in": "r²SCAN+U (U = 1 eV on Pu)", "starting_structure": "a calculated one from the Alexandria database"}, "values": {"neel_temperature_K": null}, "ground_state": {"method": "r²SCAN+U", "program": "dft", "energy_above_hull_meV_per_atom": 12, "magnetic_order": "antiferromagnetic"}, "notes_on_the_results": {"notes": ["Because of the f moments of Pu, none of the figures below is given as a value.", "They are fitted to E = −Σ J e·e over pairs of unit vectors, so a positive J favours parallel spins. There are 2 couplings, out to 8.6 Å, which take in those of longer bonds. The fit misses the energies by 0.01 meV per spin, where those energies span 4.0 meV per spin. The spins are Pu 1.0 μB, as their shares of the net moment when all are parallel. Spin–orbit coupling is left out, and the functional describes the f moments of Pu badly, so what follows may be far from the truth.", "The chief couplings in meV, each with the first atom's number of such neighbours and how their spins lie: Pu–Pu +0.03 (12 at 6.06 Å, half opposed), −0.65 (6 at 8.57 Å, opposed).", "All of one atom's couplings add up to: Pu +3.92 meV. In such a sum each counts as positive where it favours this order. In the model, parallel spins lie 3.8 meV per spin above this order, with the structure held.", "In the model this order is stable against every small turn, so no spiral, canting or other order lies lower.", "In a classical Monte Carlo (UppASD) it orders at 11 K, against 15 K in mean field. The order's stiffness depends on distant couplings, which stand in for all longer ones, so the Monte Carlo's figure is rough. The Curie–Weiss temperature is −14 K for these classical spins.", "Magnons, by UppASD's linear spin-wave theory without anisotropy: their band is 8.0 meV wide, and long waves travel at 5.8 km/s. But the long waves depend too much on distant couplings for that to be given as a value.", "The remaining notes are on the crystal's structure and ground state.", "The ground state's moments on plutonium are the spins alone, without the orbital moments that spin–orbit coupling brings. The real moments on plutonium, and their order, may be quite different, or they may vanish."]}, "run_times": {"this_property": ["r²SCAN+U single point, 6 runs (spin-polarised): from 41 s (20 atoms, 32 k-points) to 2.8 min (40 atoms, 16 k-points) on 4 vCPUs (Intel Xeon), summing to 7.1 min.", "r²SCAN+U single point, 4 runs (40 atoms, 16 k-points, spin-polarised): 36 to 68 s each on 16 vCPUs (Intel Xeon), summing to 3.2 min.", "UppASD, classical Heisenberg Monte Carlo temperature scan with the model's ground state and spin waves (2 spins and 18 couplings per cell, supercells of some thousands of spins): 20 s on 16 vCPUs (AMD EPYC).", "Together these used 86 vCPU-minutes."]}}